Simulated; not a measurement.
{"formula": "RbMgCl3", "space_group": "P6_3/mmc", "property": "band gap under pressure", "method": {"name": "r²SCAN+rVV10, from cells of slightly less and more volume with the shape and atoms relaxed, at 0 K", "program": "dft", "known_error": "In our tests of r²SCAN on nine mostly stiff crystals without moments, the gap's dE/d ln V was on average 1.0 eV from the measured one and its dE/dP 7 meV per GPa, though a soft crystal's error per GPa can be many times that."}, "notes": ["The remaining notes are on the crystal's structure and ground state.", "The gap of a halide in r²SCAN+rVV10 is typically 25 to 35% too narrow, by our tests."], "caution": "Some of these results are doubtful; see the notes after them.", "structure": {"cell": {"a": 7.041, "c": 17.482}, "sites": [["Rb", "2b", 0, 0, 0.25], ["Rb", "4f", "1/3", "2/3", 0.0872], ["Mg", "2a", 0, 0, 0], ["Mg", "4f", "1/3", "2/3", 0.6608], ["Cl", "6h", 0.5063, 0.0126, 0.25], ["Cl", "12k", 0.166, 0.332, 0.5819]], "relaxed_in": "r²SCAN+rVV10", "starting_structure": "a measured one from the Crystallography Open Database"}, "values": {"gap_slope_with_pressure_meV_per_GPa": 170, "gap_slope_with_log_volume_eV": -5.46, "least_direct_gap_slope_with_log_volume_eV": -5.46, "hydrostatic_bulk_modulus_GPa": 32.2}, "ground_state": {"method": "r²SCAN+rVV10", "program": "dft", "energy_above_hull_meV_per_atom": 0, "band_gap_eV": 5.72, "magnetic_order": "none"}, "notes_on_the_results": {"notes": ["With 2% less and more volume (steps of 0.02 in ln V), and the shape and atoms relaxed, the pressure changes by +0.68 and −0.61 GPa, which is a bulk modulus of 32.2 GPa. Each 1% of volume changes a by 0.36% and c by 0.28%.", "The r²SCAN+rVV10 gap changes by +110 meV when squeezed and by −108 meV when stretched, so dE/d ln V is −5.46 eV and dE/dP is 169.6 meV per GPa.", "The gap stays direct, so the least direct gap has nearly the same slope.", "Its elastic constants didn't settle whether the structure is mechanically stable, and these results are for it with its symmetry kept."]}, "run_times": {"this_property": ["r²SCAN+rVV10 relaxation in a fixed cell, 5 runs (30 atoms, 81 k-points): from 14 s to 25 s (both of those: 4 steps) on 16 vCPUs (AMD EPYC), summing to 85 s.", "r²SCAN+rVV10 single point with band energies, 3 runs (30 atoms, 32 k-points): from 8 s (bands at 12 k-points) to 14 s (bands at 20 k-points) on 16 vCPUs (AMD EPYC), summing to 34 s.", "Together these used 32 vCPU-minutes."]}}